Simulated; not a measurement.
{"formula": "HgCdS2", "space_group": "Pna2_1", "property": "point defect", "of": {"defect": "Cd on Hg's site"}, "method": {"name": "HSE06 supercell at one k-point, with the atoms held where r²SCAN+rVV10 left them after a search in PBEsol, and corrected for its size", "program": "VASP 6.6.1, with our DFT code for the band gap and the permittivities, and pydefect 0.10.1 for the correction"}, "notes": ["Charges from +2 to −2 were calculated, in a supercell of 48 atoms whose images lie 9.9 Å apart. There, at one mean-value k-point, away from Γ, VASP relaxed 17 defect structures with PBEsol, and then, with r²SCAN+rVV10, the best at each charge that the defect held. A relaxation stops, often at its first step in the second functional, once it is predicted to gain under 4 meV more in the first or 8 meV in the second, and that gain is counted. One that runs out of steps may have up to 50 meV left. The size correction (after Kumagai and Oba) uses a static permittivity of 12.5 to 13.8 by axis.", "An electron that might trap itself beside it wasn't sought. Only the nearest neighbours are listed, so longer bonds may be left out.", "The remaining notes are on the crystal's structure and ground state.", "Without spin–orbit coupling, a narrow gap in r²SCAN+rVV10 of a compound of Sb, Te, Hg or Tl can be too wide as well as too narrow."], "values": {"host_band_gap_eV": 1.32, "stable_charges": [0], "transition_levels": []}, "structure": {"cell": {"a": 7.2, "b": 8.304, "c": 6.777}, "sites": [["Hg", "4a", 0.0834, 0.1245, 0], ["Cd", "4a", 0.0838, 0.6245, 0.0002], ["S", "4a", 0.0821, 0.6237, 0.6261], ["S", "4a", 0.0844, 0.1269, 0.6224]], "relaxed_in": "r²SCAN+rVV10", "starting_structure": "a calculated one from the Alexandria database"}, "ground_state": {"method": "r²SCAN+rVV10", "program": "our DFT code", "energy_above_hull_meV_per_atom": 25, "magnetic_order": "none"}, "notes_on_the_results": {"notes": ["VASP then ran HSE06 on one of the defect's structures and on the perfect cell, with the atoms held. Those are the states that were stable in r²SCAN or might become so, and the hybrid hasn't tested any other charge. The valence-band top is the perfect cell's highest level, moved by r²SCAN's step from its k-point to the true top, and the gap of 1.3 eV is HSE06's by our DFT code. These values leave out spin–orbit coupling, which narrows the ground state's gap by 0.03 eV.", "The defect is neutral at every Fermi level, with no level found in the gap. No positive state was found to be stable in the gap. No negative state was found to be stable in the gap.", "Counting from the valence-band top, the study from r²SCAN+rVV10's energies, in the same gap, has no level in the gap.", "At a charge of 0, it has 4 S at 2.54 Å, where Hg had 4 S at 2.55 Å."], "on_the_method": {"known_error": "This sort of defect wasn't checked systematically, but donors' levels deeper than 0.1 eV were 0.3 eV from measured ones on average, and anion vacancies' 0.5 eV."}}, "run_times": {"this_property": ["Our DFT code, r²SCAN single point, 2 runs (16 atoms): 27 s (36 k-points) and 38 s (96 k-points) on 4 vCPUs (AMD EPYC).", "Our DFT code, r²SCAN single point with band energies (16 atoms, 72 k-points, bands at 93 k-points): 34 s on 16 vCPUs (AMD EPYC).", "Our DFT code, r²SCAN single point with band energies (16 atoms, 72 k-points, bands at 4 k-points): 43 s on 4 vCPUs (AMD EPYC).", "Our DFT code, HSE06 single point (16 atoms, 54 k-points): 2.0 min on 32 vCPUs (AMD EPYC).", "Our DFT code, r²SCAN single point with band energies (16 atoms, 54 k-points, bands at 4 k-points): 18 s on 4 vCPUs (AMD EPYC).", "Our DFT code, r²SCAN DFPT Γ-point phonons, permittivity and Born charges with their ground state (16 atoms, 96 k-points, further k-points of its own for the field's response): 5.4 min on 16 vCPUs (AMD EPYC).", "pydefect, finite-size charge corrections, 14 runs: 2 to 3 s each on 4 vCPUs (AMD EPYC), summing to 30 s.", "Its runs, timed or not, include those on the perfect crystal, and the semilocal search for the defect's structures."]}}